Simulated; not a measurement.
{"series": "XPS lines: A vacancy of N, in a stack of monoclinic HfO₂(010) between TiN(001) electrodes, by its depth", "what_changes": "its depth. The atom with the hole differs too, as each member says", "about": "These values are gathered from the members' own records, and the series may have further members that aren't given here. A pair of members is compared in the methods that have both. The methods disagree on it if two put it in opposite orders, each by more than any stated margin, and it's otherwise too close to tell if one is within that margin. Signs are counted likewise. A percentage is null where the mean size is within the margin. Agreement between methods doesn't show that they're right.", "quantities": [{"quantity": "the change that the defect makes in an atom's N 1s binding energy, in eV", "methods_and_checks": ["XPS binding energies by ΔSCF in VASP 6.6.1, with plane waves to 420 eV and PAW potentials, in the meta-GGA r²SCAN, the meta-GGA LAK and the GGA PBEsol, each self-consistent. A binding energy is the total energy with one core electron taken from one atom, less the ground state's, with the atoms held. The valence electrons relax about the hole. The hole is spherical and has no spin, and the other core electrons are frozen, so there are no multiplets, spin–orbit splittings, satellites or widths. The structures were relaxed beforehand in our DFT code's r²SCAN. The runs have the one k-point (¼, ¼, 0), 0.2 eV of Gaussian smearing and no spin. The electron goes to the Fermi level, so the cell stays neutral. The hole's periodic images are removed by this study's own model of a Gaussian charge between grounded plates, with the oxide's calculated optical permittivity. The metal's electrons screen the hole, partly on its own atom, whose gain is counted in the bands within about 1 eV of the Fermi level. Holes are made only in the metal and within about 5.5 Å of it, since in so small a cell a further one and its images can pull the oxide's conduction band down to the Fermi level. The defect has the lowest form that a search found near its site, from starts that were built by rule or proposed by learned potentials. It's named as it was built, and its bonds show what it became. Only a few of the added and near atoms have a hole. Most near ones were picked for a bond to an added atom or for the largest change of their potential in our DFT code, so they aren't typical. The Fermi level sets its charge. Its own images are removed by that model too, with the static permittivity and a charge that is fitted to the far atoms' levels. Each binding energy is calculated as a difference from the same line in a gas, and put on an absolute scale by the measured N 1s at 405.56 eV in NH₃ (as given in Huang, J. Chem. Theory Comput., 20, 7990, 2024). A shift uses no measured value. Against measurements, this study's HSE06 values (r²SCAN's at metals) were off on average by 0.32 eV (28.4%) in 55 shifts of atoms at interfaces or defects (with the right sign in 50 of the 51 of 0.3 eV or more), 0.33 eV (12.1%) in 16 shifts between layers (with the right sign in 16 of the 16 of 0.3 eV or more) and 0.42 eV (42% of a typical shift of 1 eV) in 38 lines counted from another element's or from a metal's Fermi level. Our marks are 25% with nine right signs in ten for each of the first two groups, and 0.5 eV for the third. By those, the first misses. Without GeO₂'s values, whose miss led us to change Ge's PAW file, the first group was 0.29 eV (26.6%) off, and the first misses. 49 more measured values have no calculated one. A measured peak's assignment to a bonding is itself often inferred, and some were measured on another shell, as Ga's and Ge's 3d. As a test of the frozen core, HSE06's shifts between gas molecules were set against all-electron ΔSCF in PySCF: N 1s was, on average over 5 shifts, 0.07 eV (2%) off. Each value is one atom's, in one small model, and atoms of one bonding differ by a few tenths of an eV in a glass. The core is frozen but for the hole."], "members": [{"member": "a vacancy of N (built at N60), 4.2 Å into the electrode from the electrode's outer plane at interface 1: N81, 3.0 Å from the defect's centre, with bonds to six Ti", "r²SCAN": 0.12, "LAK": 0.12, "PBEsol": 0.12}, {"member": "a vacancy of N (built at N109), in the electrode's outer plane at interface 1: N99, 3.0 Å from the defect's centre, with bonds to five Ti and one Hf", "r²SCAN": 0.2, "LAK": 0.19, "PBEsol": 0.2}], "agreement": {"margin": 0.1, "all methods": {"on_each_member's_sign": {"agree": 2, "disagree": 0}, "on_each_pair's_order": {"agree": 0, "disagree": 0, "too_close_to_tell": 1}}, "LAK against r²SCAN": {"on_each_member's_sign": {"agree": 2, "disagree": 0}, "on_each_pair's_order": {"agree": 0, "disagree": 0, "too_close_to_tell": 1}, "mean_difference": -0.005, "mean_absolute_difference_as_percent_of_the_mean_size": 3.1, "mean_absolute_difference_in_changes_between_members_as_percent_of_their_mean_size": null}, "PBEsol against r²SCAN": {"on_each_member's_sign": {"agree": 2, "disagree": 0}, "on_each_pair's_order": {"agree": 0, "disagree": 0, "too_close_to_tell": 1}, "mean_difference": 0.0, "mean_absolute_difference_as_percent_of_the_mean_size": 0.0, "mean_absolute_difference_in_changes_between_members_as_percent_of_their_mean_size": null}}}, {"quantity": "the change that the defect makes in an atom's Ti 2p binding energy, in eV", "methods_and_checks": ["XPS binding energies by ΔSCF in VASP 6.6.1, with plane waves to 420 eV and PAW potentials, in the meta-GGA r²SCAN, the meta-GGA LAK and the GGA PBEsol, each self-consistent. A binding energy is the total energy with one core electron taken from one atom, less the ground state's, with the atoms held. The valence electrons relax about the hole. The hole is spherical and has no spin, and the other core electrons are frozen, so there are no multiplets, spin–orbit splittings, satellites or widths. The structures were relaxed beforehand in our DFT code's r²SCAN. The runs have the one k-point (¼, ¼, 0), 0.2 eV of Gaussian smearing and no spin. The electron goes to the Fermi level, so the cell stays neutral. The hole's periodic images are removed by this study's own model of a Gaussian charge between grounded plates, with the oxide's calculated optical permittivity. The metal's electrons screen the hole, partly on its own atom, whose gain is counted in the bands within about 1 eV of the Fermi level. Holes are made only in the metal and within about 5.5 Å of it, since in so small a cell a further one and its images can pull the oxide's conduction band down to the Fermi level. The defect has the lowest form that a search found near its site, from starts that were built by rule or proposed by learned potentials. It's named as it was built, and its bonds show what it became. Only a few of the added and near atoms have a hole. Most near ones were picked for a bond to an added atom or for the largest change of their potential in our DFT code, so they aren't typical. The Fermi level sets its charge. Its own images are removed by that model too, with the static permittivity and a charge that is fitted to the far atoms' levels. Each binding energy is calculated as a difference from the same line in a gas, and put on an absolute scale by the measured Ti 2p₃/₂ at 465.4 eV in TiCl₄ (as given in Kahk, Faraday Discuss., 236, 364, 2022). A shift uses no measured value. Against measurements, this study's HSE06 values (r²SCAN's at metals) were off on average by 0.32 eV (28.4%) in 55 shifts of atoms at interfaces or defects (with the right sign in 50 of the 51 of 0.3 eV or more), 0.33 eV (12.1%) in 16 shifts between layers (with the right sign in 16 of the 16 of 0.3 eV or more) and 0.42 eV (42% of a typical shift of 1 eV) in 38 lines counted from another element's or from a metal's Fermi level. Our marks are 25% with nine right signs in ten for each of the first two groups, and 0.5 eV for the third. By those, the first misses. Without GeO₂'s values, whose miss led us to change Ge's PAW file, the first group was 0.29 eV (26.6%) off, and the first misses. 49 more measured values have no calculated one. A measured peak's assignment to a bonding is itself often inferred, and some were measured on another shell, as Ga's and Ge's 3d. As a test of the frozen core, HSE06's shifts between gas molecules were set against all-electron ΔSCF in PySCF: Ti 2p was, in one shift, 0.29 eV (7%) too large. Each value is one atom's, in one small model, and atoms of one bonding differ by a few tenths of an eV in a glass. The core is frozen but for the hole."], "members": [{"member": "a vacancy of N (built at N60), 4.2 Å into the electrode from the electrode's outer plane at interface 1: Ti93, 2.2 Å from the defect's centre, with bonds to five N", "r²SCAN": -0.19, "LAK": -0.17, "PBEsol": -0.2}, {"member": "a vacancy of N (built at N109), in the electrode's outer plane at interface 1: Ti103, 2.2 Å from the defect's centre, with bonds to four N and one O", "r²SCAN": -0.28, "LAK": -0.27, "PBEsol": -0.28}], "agreement": {"margin": 0.1, "all methods": {"on_each_member's_sign": {"agree": 2, "disagree": 0}, "on_each_pair's_order": {"agree": 0, "disagree": 0, "too_close_to_tell": 1}}, "LAK against r²SCAN": {"on_each_member's_sign": {"agree": 2, "disagree": 0}, "on_each_pair's_order": {"agree": 0, "disagree": 0, "too_close_to_tell": 1}, "mean_difference": 0.015, "mean_absolute_difference_as_percent_of_the_mean_size": 6.4, "mean_absolute_difference_in_changes_between_members_as_percent_of_their_mean_size": null}, "PBEsol against r²SCAN": {"on_each_member's_sign": {"agree": 2, "disagree": 0}, "on_each_pair's_order": {"agree": 0, "disagree": 0, "too_close_to_tell": 1}, "mean_difference": -0.005, "mean_absolute_difference_as_percent_of_the_mean_size": 2.1, "mean_absolute_difference_in_changes_between_members_as_percent_of_their_mean_size": null}}}]}